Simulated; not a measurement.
{"formula": "AuCrS2", "space_group": "R-3m", "property": "magnetocrystalline anisotropy and orbital moments", "method": {"name": "r²SCAN with spin–orbit coupling, in the projected form, by second variation", "program": "dft", "known_error": "On insulators with first-row d³ or high-spin d⁵ ions in our tests, it missed the measured anisotropy by up to 0.35 meV per magnetic atom. On eight of those in the DFT code, second variation missed by up to 0.13 meV, which was half of that crystal's measured value, and gave the wrong sign for one with a tiny anisotropy. r²SCAN has no unique form for spins that can tilt. On 60 random magnets with small cells, in the DFT code but with older PAW data and coarser k-meshes, the spin–orbit part in its multicollinear form, which we trust less, differed from the projected form's by a median of 21%, and had the other sign for 6. In the projected form, second variation came within 10% of self-consistent runs for 56 of the 58 of those that had both."}, "notes": ["With so heavy an element, second variation can be a third off a self-consistent result.", "The anisotropy is for 0 K, and includes the dipolar energy. We haven't tested the orbital moments against measurements.", "The remaining notes are on the crystal's structure and ground state.", "With spin–orbit coupling a gap in r²SCAN is usually too narrow, so it needn't be nearer the real one than the gap without.", "r²SCAN can choose the wrong magnetic order, or give one to a crystal that really has none."], "caution": "Some of these results are doubtful; see the notes after them.", "values": {"anisotropy_constant_MJ_per_m3": -0.56, "anisotropy_energy_meV_per_magnetic_atom": -0.27, "easy_plane_at_right_angles_to": "c", "direction_is_clear_of_the_known_error": false, "orbital_moments_μB": {"spins along c": {"Cr": -0.002}, "spins along a": {"Cr": -0.02}}}, "structure": {"cell": {"a": 3.539, "c": 21.336}, "sites": [["Au", "3a", 0, 0, 0], ["Cr", "3b", 0, 0, 0.5], ["S", "6c", 0, 0, 0.1077]], "relaxed_in": "r²SCAN", "starting_structure": "a measured one from the Crystallography Open Database"}, "ground_state": {"method": "r²SCAN", "program": "dft", "energy_above_hull_meV_per_atom": 0, "magnetic_order": "antiferromagnetic"}, "notes_on_the_results": {"notes": ["In the calculated order, spins are parallel out to 7.08 Å, and opposed in all of the Cr–Cr pairs at 7.40 Å and in all at 8.20 Å. The real crystal's pattern can be another.", "Spin–orbit coupling is added to the collinear state by second variation. In r²SCAN the spin moments within atomic spheres are Cr ±2.73, S ±0.06 μB. Without spin–orbit coupling, and on a rough k-mesh, the gap is about 1.3 eV.", "The spins come out lying in the plane at right angles to c. Along c they cost 0.268 meV per magnetic atom more, so K = −0.56 MJ/m³. In our tests on insulators semilocal functionals have missed by as much as this K, so which direction is easiest is in some doubt.", "In meV per magnetic atom, the energy along a less that along c is made of −0.179 from spin–orbit coupling in second variation and −0.089 from the dipolar fields between the atoms (without a sample's shape). Half the change in each element's spin–orbit energy is Au −0.058, Cr −0.128, S +0.003. That splits what two elements cause together equally between them, and would add up to the first part if second order were exact.", "Orbital moments are means over a site's atoms, projected on orthogonalised (Löwdin) atomic orbitals, in second variation, and positive where parallel to the atom's spin.", "The dipolar part is summed over the spin density of the run without spin–orbit coupling. It leaves out each atom's field on itself, taking an atom to be all the points that lie nearest to it. With touching spheres as the atoms, it would be −0.086 meV per magnetic atom, in place of −0.089.", "In its projected form, r²SCAN sees the spin density only along the direction that is being tested, so a tilt of the spins away from that direction has no exchange field.", "The finest k-mesh has 800 points, with a smearing of 0.05 eV. The directions are compared by their free energies at that smearing. The PAW data and the cutoff, of 528 eV, are the defaults of the DFT code.", "The remaining notes are on the crystal's structure and ground state.", "Without a U, the gap in r²SCAN of a compound with moments on an open d shell can be several times too narrow."]}, "run_times": {"this_property": ["r²SCAN single point (8 atoms, 100 k-points, spin-polarised): 10 s on 4 vCPUs (Intel Xeon).", "NumPy and SciPy, dipolar sum over the spin density: 5 s on 4 vCPUs (Intel Xeon).", "r²SCAN single point with force-theorem magnetic anisotropy, continued from the converged state, 2 runs (8 atoms, 100 k-points, spin-polarised): 25 s and 74 s (800-point k-mesh for the non-self-consistent bands) on 4 vCPUs (Intel Xeon).", "Together these used 7.6 vCPU-minutes."]}}